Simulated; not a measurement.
{"material": "amorphous Al₇₇Si₂₃ oxynitride with 50% N", "nominal_atomic_percent": {"Al": 33.6, "N": 28.18, "O": 28.18, "Si": 10.03}, "how_its_cells_were_made": "The learned potential PET-MAD-S 1.6 cooled 6 melts of about 102 atoms (starting temperature 3600 to 4200 K) at 79 to 93 K/ps, with its pressure corrected to DFT's, to 45% of their starting temperature, and then to 300 K in a few ps. VASP, in r²SCAN+rVV10 without spin, then relaxed each glass's atoms and volume at 0 K. Springs kept the hot anions from pairing. So fast a quench leaves more disorder than a real glass has, and the composition may really crystallise or unmix.", "cell": "Number 3 of 6. One cell's values scatter about the glass's.", "atoms_in_the_cell": {"Al": 33, "N": 29, "O": 28, "Si": 11}, "structure": {"method": "A learned potential's quench, last relaxed in r²SCAN+rVV10 by our DFT code.", "cubic_cell_side_angstrom": 10.4, "positions_angstrom": {"Al": [[2.01, 6.25, 6.62], [7.39, 6.28, 5.46], [4.22, 1.06, 0.87], [5.14, 4.12, 1.13], [10.03, 10.1, 8.81], [3.5, 7.72, 4.47], [0.71, 4.73, 8.19], [8.53, 1.02, 3.08], [7.08, 6.67, 8.48], [7.07, 2.3, 0.59], [2.2, 9.32, 6.88], [5.04, 9.21, 8.69], [10.3, 6.2, 2.72], [4.62, 8.32, 1.37], [9.9, 0.76, 6.01], [3.62, 1.6, 7.9], [2.76, 4.69, 3.42], [0.64, 8.97, 4.65], [7.35, 1.01, 8.06], [5.26, 5.08, 4.21], [3.0, 9.99, 3.13], [5.92, 3.83, 7.25], [7.9, 4.38, 9.6], [8.09, 9.21, 5.51], [3.98, 2.41, 3.66], [4.84, 6.55, 6.94], [1.52, 1.72, 2.91], [9.67, 3.98, 6.26], [9.6, 6.91, 6.68], [8.0, 4.94, 2.19], [1.65, 2.27, 10.05], [2.19, 4.87, 0.62], [1.72, 7.88, 1.75]], "N": [[9.7, 8.48, 9.88], [1.53, 3.09, 1.38], [4.0, 10.04, 7.3], [9.67, 4.52, 2.72], [3.34, 1.2, 2.44], [2.06, 7.86, 5.65], [1.49, 9.11, 8.65], [6.46, 10.28, 5.77], [2.25, 3.04, 4.19], [1.92, 4.0, 9.3], [0.5, 6.59, 7.95], [8.57, 6.86, 1.95], [7.7, 0.75, 1.41], [7.76, 2.37, 9.29], [0.17, 1.37, 9.39], [3.96, 5.02, 0.1], [4.48, 3.21, 8.16], [8.84, 0.07, 7.38], [7.33, 7.86, 4.47], [10.28, 2.44, 5.61], [7.03, 4.17, 0.92], [5.88, 5.26, 5.96], [9.45, 3.97, 8.17], [3.41, 5.85, 7.72], [4.5, 4.04, 2.9], [3.3, 8.22, 2.63], [6.28, 0.03, 9.24], [1.16, 4.6, 6.34], [3.05, 0.97, 9.75]], "O": [[3.86, 8.73, 10.03], [6.87, 2.33, 6.72], [8.19, 6.3, 9.8], [7.21, 8.54, 0.38], [2.33, 2.03, 6.82], [3.64, 5.92, 4.42], [5.3, 2.36, 0.69], [7.39, 1.97, 4.06], [0.95, 10.19, 6.06], [1.34, 10.34, 3.56], [5.61, 7.57, 8.27], [10.05, 1.86, 2.53], [9.7, 8.24, 5.61], [0.52, 7.8, 3.1], [1.72, 9.48, 0.92], [3.91, 9.76, 4.6], [7.89, 7.21, 7.06], [9.55, 3.54, 0.26], [4.84, 7.92, 5.78], [1.75, 5.67, 2.3], [1.36, 6.86, 0.2], [5.82, 7.3, 2.1], [5.28, 9.99, 1.27], [6.94, 5.54, 3.53], [6.69, 4.95, 8.42], [8.99, 5.5, 5.66], [4.95, 2.05, 5.04], [9.08, 10.38, 4.46]], "Si": [[9.44, 2.58, 9.2], [0.68, 7.66, 9.28], [2.47, 9.74, 9.92], [4.91, 9.61, 5.87], [7.16, 7.23, 2.98], [10.28, 3.31, 1.74], [6.46, 1.54, 5.29], [3.58, 4.53, 8.85], [6.78, 10.11, 0.46], [1.51, 2.96, 5.77], [8.54, 7.61, 0.36]]}}, "density": {"method": "The volume that VASP's r²SCAN+rVV10 gave after the learned potential's quench.", "known_error": "It was 4% from the measured density (root mean square) in 45 oxide glasses and dense films.", "g_per_cm3": 3.03}, "thermal_conductivity": {"method": "Calculated by the harmonic theory of Allen and Feldman, in r²SCAN+rVV10 without spin, by our plane-wave PAW DFT code. That relaxed the cell's atoms again at its volume, to 0.003 eV/Å, and found its force constants by perturbation theory, at 500 eV and Γ. They were interpolated to 4×4×4 wavevectors, with the long-ranged forces of the Born charges. A mode's diffusivity sums its couplings to the others by the heat flux, and we gave that sum's delta function a Gaussian's standard deviation of 1.6 meV, which is four spacings of the lower half of the modes. The modes have Bose–Einstein statistics, and the structure is frozen at every temperature. Anharmonicity, the long free paths of sound waves, any electrons' heat and a film's interfaces are left out.", "known_error": "It usually reads low, and it failed its check on films. For about 55 bulk oxide glasses at room temperature, it gave a median 0.8 of the measured value, and 0.65 to 1.1 for eight in ten. About a quarter of those were measured as diffusivities, which we multiplied by our own heat capacities. For 19 oxide and nitride films the median was 0.8 too, but that range was 0.5 to 1.6, and it predicted the changes between one laboratory's films no better than assuming none. In–Zn and In–Ga–Zn oxides read 0.45 to 0.75, and no oxide of Hf or Zr could be checked. Other temperatures are nearly unchecked, and the cold values can be much lower still, as Si₃N₄'s was at 100 K.", "cautions": ["Some of these results are doubtful; see the notes after them."], "at_300_k_w_per_m_k": 1.36, "along_x_y_and_z_at_300_k_w_per_m_k": [1.37, 1.38, 1.32], "by_temperature_w_per_m_k": {"100 K": 0.509, "150 K": 0.814, "200 K": 1.05, "250 K": 1.23, "300 K": 1.36, "400 K": 1.53, "500 K": 1.63, "600 K": 1.69}, "notes_on_the_results": {"cautions": ["In this cell, halving or doubling the Gaussian changes the value at 100 K by 11%."]}}, "dielectric_response": {"method": "Perturbation theory in r²SCAN+rVV10 by our DFT code, on a shifted 2×2×2 mesh, with the ions' part from the harmonic modes at Γ. One soft mode can dominate that part in a cell.", "known_error": "These weren't themselves checked against measurements. In 356 oxide cells both constants were a median 2% above those of a method in VASP, whose static constant erred by about 25% against measured oxides. That one was 1.6 to 1.8 times too high for five of nine films with much La or Zr, and only 0.4 to 0.6 of the four highest measured constants, those of Nb₂O₅, SrTa₂O₆, LaLuO₃ and a bismuth borate.", "electronic_dielectric_constant": 3.48, "static_dielectric_constant": 8.53, "mean_born_charges_e": {"Al": 2.72, "N": -2.3, "O": -2.02, "Si": 3.07}}, "run_times": ["r²SCAN+rVV10 relaxation, perturbation theory with a field and Allen–Feldman sums in our DFT code (101 atoms): 324 s on 16 vCPUs (AMD EPYC)."]}